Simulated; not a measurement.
{"formula": "Th7Rh3", "space_group": "P6_3mc", "property": "optical response and colour of a metal", "method": {"name": "r²SCAN", "program": "dft", "known_error": "In our tests on 21 metals, its reflectance near 633 nm missed the measured one by 4 percentage points in the median, but by 19 to 28 in copper, TiN and AuAl₂, and in an earlier test by 38 in VN."}, "notes": ["The spectrum is that of independent particles, without local fields or spin–orbit coupling. The free electrons' damping isn't calculated, but taken as 0.1 eV. The transitions between bands are smeared by 0.1 eV, and their lifetimes, which would smooth peaks and dips, are left out.", "A reflectance is a flat surface's at normal incidence, and the colour is that of its mirror reflection in daylight. They and ε are means over polarisations. The film is free-standing and has that mean ε, and the sunlight is AM1.5G. The sphere is far smaller than the wavelength, and a value for a range is a mean over photon energy.", "The lowest plasmon is taken as the first energy at which ε₁ rises through zero with an ε₂ under 2, or under 5 if that zero is sharp. The strongest peak of energy loss can lie far higher. Over 8 eV ε₁ often grazes zero, so the plasmon can be many eV wide, and another zero could have counted. Its energy hasn't been tested against measurement."], "values": {"unscreened_plasma_energy_of_free_electrons_eV": 2.11, "least_unscreened_plasma_energy_over_polarisations_eV": 2.05, "polarisation_of_plasmon_and_onset": "none, as they are those of the mean ε", "lowest_plasmon_eV": 12.72, "interband_onset_eV": null, "reflectance_percent": {"450 nm": 60, "550 nm": 68, "633 nm": 71, "650 nm": 72}, "permittivity_at_633_nm": {"ε1": -16, "ε2": 24}, "interband_ε2": {"0.5 eV": 163, "0.75 eV": 107, "1 eV": 75, "1.25 eV": 52, "1.5 eV": 39, "2 eV": 23, "3 eV": 12, "5 eV": 9.9}, "plasmonic_quality_−ε1/ε2_at_633_nm": 0.67, "colour_CIELAB": {"L*": 86, "a*": 0, "b*": 7, "C*": 7}, "sunlight_absorbed_by_an_opaque_piece_percent": 29, "daylight_through_a_10_nm_film_percent": 20, "width_of_hyperbolic_range_eV": 0.0, "absorption_of_a_small_sphere_in_water_um2_per_um3": {"400 to 700 nm": 15, "700 to 1350 nm": 2.8}, "mean_interband_ε2_from_800_to_2500_nm": 80}, "structure": {"cell": {"a": 9.999, "c": 6.303}, "sites": [["Th", "2b", "1/3", "2/3", 0], ["Th", "6c", 0.1276, 0.8724, 0.1743], ["Th", "6c", 0.4573, 0.5427, 0.4707], ["Rh", "6c", 0.1855, 0.8145, 0.726]], "relaxed_in": "r²SCAN", "starting_structure": "a measured one from the Crystallography Open Database"}, "ground_state": {"method": "r²SCAN", "program": "dft", "energy_above_hull_meV_per_atom": 0, "magnetic_order": "none"}, "notes_on_the_results": {"notes": ["The free electrons' plasma energy is 2.11 eV (2.1 across c and 2.2 along c). With the transitions between bands, the lowest plasmon lies at 12.72 eV, where the mean ε₁ rises through zero and ε₂, with the free electrons' part, is 0.72.", "The mean ε₂ of the transitions between bands is already over 1 at 0.3 eV, the lowest energy that is looked at, so no onset is given. A clear window, in which it stays under 1 just above the plasmon, is looked for only where the plasmon lies under 5 eV.", "At 633 nm, depending on the polarisation, it reflects 72% across c and 70% along c, a contrast of 3 points by the unrounded values.", "The absorption of a small sphere of it in water has no strong, clear peak between 0.5 and 5 eV, but rises to 54 μm² per μm³ by 5 eV. The sphere's plasmon needs ε₁ near −3.5 and a small ε₂.", "From 0.3 eV, the lowest energy that is looked at, to 0.67 eV, ε₁ is negative for one polarisation and positive for another. But to count as hyperbolic it has to be larger in size than ε₂ in both, and no such range is 0.05 eV wide. Within that stretch it comes nearest at 0.48 eV, where ε is −40 + 190i across c and 28 + 140i along c."]}, "run_times": {"this_property": ["r²SCAN single point with independent-particle optics (20 atoms, 175 k-points, 484 bands, k·p interpolation between the k-points): 2.5 min on 16 vCPUs (AMD EPYC)."]}}